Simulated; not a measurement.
{"series": "Exchange of Me in SnMe4 with a co-reactant, in the gas", "what_changes": "the co-reactant", "about": "These values are gathered from the members' own records, and the series may have further members that aren't given here. A pair of members is compared in the methods that have both. The methods disagree on it if two put it in opposite orders, each by more than any stated margin, and it's otherwise too close to tell if one is within that margin. Signs are counted likewise. A percentage is null where the mean size is within the margin. Agreement between methods doesn't show that they're right.", "quantities": [{"quantity": "the reaction's enthalpy at 298 K, in kJ/mol", "methods_and_checks": ["Single points, in Gaussian bases, on PBE0-D3(BJ) structures, with shared vibrational and spin–orbit terms. CCSD(T) is in a triple-zeta basis, with MP2's correction to quadruple zeta. A member may never have been made. The check that follows covers only the members that are marked as within it. On 30 measured exchange enthalpies (nearly all the mean, per ligand, of replacing all of a centre's halides, methyls or hydrides with HF or water), ωB97M-V is off by a mean of 5 kJ/mol (11%), and passes the marks that were set beforehand."], "members": [{"member": "HF, which leaves F on the centre and gives H–Me", "ωB97M-V": -101.3, "PBE0-D3(BJ)": -95.7, "r²SCAN-D4": -111.4, "ωB97M(2)": -101.0, "CCSD(T)": -93.6}, {"member": "NH3, which leaves NH2 on the centre and gives H–Me", "ωB97M-V": -20.6, "PBE0-D3(BJ)": -18.3, "r²SCAN-D4": -24.4, "ωB97M(2)": -22.1, "CCSD(T)": -21.3}, {"member": "H2O, which leaves OH on the centre and gives H–Me", "ωB97M-V": -51.6, "PBE0-D3(BJ)": -47.4, "r²SCAN-D4": -59.3, "ωB97M(2)": -53.6, "CCSD(T)": -49.8}, {"member": "H2S, which leaves SH on the centre and gives H–Me", "ωB97M-V": -88.0, "PBE0-D3(BJ)": -92.3, "r²SCAN-D4": -95.0, "ωB97M(2)": -89.4, "CCSD(T)": -87.3}], "agreement": {"margin": 4.0, "all methods": {"on_each_member's_sign": {"agree": 4, "disagree": 0}, "on_each_pair's_order": {"agree": 5, "disagree": 0, "too_close_to_tell": 1}}, "PBE0-D3(BJ) against ωB97M-V": {"on_each_member's_sign": {"agree": 4, "disagree": 0}, "on_each_pair's_order": {"agree": 5, "disagree": 0, "too_close_to_tell": 1}, "mean_difference": 1.95, "mean_absolute_difference_as_percent_of_the_mean_size": 6.3, "mean_absolute_difference_in_changes_between_members_as_percent_of_their_mean_size": 11.3}, "r²SCAN-D4 against ωB97M-V": {"on_each_member's_sign": {"agree": 4, "disagree": 0}, "on_each_pair's_order": {"agree": 6, "disagree": 0}, "mean_difference": -7.15, "mean_absolute_difference_as_percent_of_the_mean_size": 10.9, "mean_absolute_difference_in_changes_between_members_as_percent_of_their_mean_size": 7.0}, "ωB97M(2) against ωB97M-V": {"on_each_member's_sign": {"agree": 4, "disagree": 0}, "on_each_pair's_order": {"agree": 6, "disagree": 0}, "mean_difference": -1.15, "mean_absolute_difference_as_percent_of_the_mean_size": 2.0, "mean_absolute_difference_in_changes_between_members_as_percent_of_their_mean_size": 2.5}, "CCSD(T) against ωB97M-V": {"on_each_member's_sign": {"agree": 4, "disagree": 0}, "on_each_pair's_order": {"agree": 6, "disagree": 0}, "mean_difference": 2.38, "mean_absolute_difference_as_percent_of_the_mean_size": 4.2, "mean_absolute_difference_in_changes_between_members_as_percent_of_their_mean_size": 9.4}}}, {"quantity": "the saddle point's enthalpy over the separate reactants at 298 K, in kJ/mol", "methods_and_checks": ["Single points, in Gaussian bases, on PBE0-D3(BJ) structures, with shared vibrational and spin–orbit terms. CCSD(T) is in a triple-zeta basis, with MP2's correction to quadruple zeta. A member may never have been made. The check that follows covers only the members that are marked as within it. A check on 9 measured activation energies (of β-hydride elimination from alkyls of B, Al and Ga, and of the decay of SiH4, Si2H6 and GeH4) missed its marks, as only 5 gave a saddle in PBE0. With ωB97M-V added for such saddles, 9 of the same cases give one, and ωB97M-V is off by a mean of 10 kJ/mol (6.3%), and most on Si2H6, whose saddle lies under its products. Its changes between like molecules are 83% off, and too few are clear for a verdict. Any complex of the two reactants isn't calculated here. Where a Lewis acid meets a base such as NH3 or H2O, the barrier from their complex can be higher by 100 kJ/mol or more."], "members": [{"member": "HF, which leaves F on the centre and gives H–Me", "ωB97M-V": 83.5, "PBE0-D3(BJ)": 78.8, "r²SCAN-D4": 61.4, "ωB97M(2)": 90.3, "CCSD(T)": 97.3}, {"member": "NH3, which leaves NH2 on the centre and gives H–Me", "ωB97M-V": 172.0, "PBE0-D3(BJ)": 160.8, "r²SCAN-D4": 152.6, "ωB97M(2)": 176.8, "CCSD(T)": 177.3}, {"member": "H2O, which leaves OH on the centre and gives H–Me", "ωB97M-V": 140.1, "PBE0-D3(BJ)": 132.5, "r²SCAN-D4": 117.8, "ωB97M(2)": 145.2, "CCSD(T)": 148.3}, {"member": "H2S, which leaves SH on the centre and gives H–Me", "ωB97M-V": 151.3, "PBE0-D3(BJ)": 130.9, "r²SCAN-D4": 123.6, "ωB97M(2)": 157.0, "CCSD(T)": 156.4}], "agreement": {"margin": 4.0, "all methods": {"on_each_member's_sign": {"agree": 4, "disagree": 0}, "on_each_pair's_order": {"agree": 5, "disagree": 0, "too_close_to_tell": 1}}, "PBE0-D3(BJ) against ωB97M-V": {"on_each_member's_sign": {"agree": 4, "disagree": 0}, "on_each_pair's_order": {"agree": 5, "disagree": 0, "too_close_to_tell": 1}, "mean_difference": -11.0, "mean_absolute_difference_as_percent_of_the_mean_size": 8.0, "mean_absolute_difference_in_changes_between_members_as_percent_of_their_mean_size": 18.3}, "r²SCAN-D4 against ωB97M-V": {"on_each_member's_sign": {"agree": 4, "disagree": 0}, "on_each_pair's_order": {"agree": 6, "disagree": 0}, "mean_difference": -22.9, "mean_absolute_difference_as_percent_of_the_mean_size": 16.7, "mean_absolute_difference_in_changes_between_members_as_percent_of_their_mean_size": 9.1}, "ωB97M(2) against ωB97M-V": {"on_each_member's_sign": {"agree": 4, "disagree": 0}, "on_each_pair's_order": {"agree": 6, "disagree": 0}, "mean_difference": 5.6, "mean_absolute_difference_as_percent_of_the_mean_size": 4.1, "mean_absolute_difference_in_changes_between_members_as_percent_of_their_mean_size": 2.4}, "CCSD(T) against ωB97M-V": {"on_each_member's_sign": {"agree": 4, "disagree": 0}, "on_each_pair's_order": {"agree": 6, "disagree": 0}, "mean_difference": 8.1, "mean_absolute_difference_as_percent_of_the_mean_size": 5.9, "mean_absolute_difference_in_changes_between_members_as_percent_of_their_mean_size": 10.5}}}]}